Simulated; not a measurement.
{"formula": "Sb2Se2S", "space_group": "R-3m", "property": "a calculation that gave no result", "of": {"calculation": "a search for hops in a learned potential", "settings": {"ion": "Sb", "by": "interstitial"}}, "method": {"name": "a search for hops in a learned potential, for the crystal as relaxed in r²SCAN+rVV10", "program": "UPET 0.3.1, and the DFT code"}, "notes": ["The remaining notes are on the crystal's structure and ground state.", "With spin–orbit coupling a gap in r²SCAN+rVV10 is usually too narrow, so it needn't be nearer the real one than the gap without."], "caution": "The crystal's structure or ground state is in some doubt; see the notes after the results.", "structure": {"cell": {"a": 3.984, "c": 28.56}, "sites": [["Sb", "6c", 0, 0, 0.395], ["Se", "6c", 0, 0, 0.2169], ["S", "3a", 0, 0, 0]], "relaxed_in": "r²SCAN+rVV10", "starting_structure": "a calculated one from the Alexandria database"}, "ground_state": {"method": "r²SCAN+rVV10", "program": "dft", "energy_above_hull_meV_per_atom": 24, "magnetic_order": "none"}, "notes_on_the_results": {"notes": ["No barrier is given for interstitial Sb, since in the learned potential PET-MAD the defect relaxes in ways that differ by 0.37 eV on like sites. So DFT had no sound path to calculate. The search ran in the learned potential PET-MAD, in a supercell of 80 atoms that repeats every 13.2 Å, with the crystal's lattice held. The interstitial and its saddles were then relaxed again in a cell of 320 atoms (20.7 Å), whose energies are given. The potential has no notion of charge. The interstitial can rest in several forms. Form A is at (0.09, 0.17, 0.47), with 3 Se at 2.59 to 3.01 Å and 1 Sb at 2.81 Å. Form B, which is 0.09 eV higher, is at (0.04, 0.52, 0.46), with 1 Se at 2.49 Å and 2 Sb at 2.84 Å (1 atom of Se has moved 1.6 Å). Form C, which is 0.01 eV lower, is a pair of Sb atoms 2.95 Å apart that share one Sb site. Form D, which is 0.18 eV higher, is at (0.02, 0.51, 0.19), with 4 Se at 2.68 to 2.82 Å and 1 Sb at 3.09 Å. Energies are counted from the interstitial's lowest form. The interstitial's lowest hops are one from form A to form D, of 0.95 Å, with its saddle at 0.10 eV in the smaller cell; one from form A to form D, of 1.97 Å, at 0.13 eV in the smaller cell; one from form D to form D, of 1.60 Å, at 0.14 eV in the smaller cell; one from form A to form A, of 1.57 Å, at 0.14 eV in the smaller cell; one from form A to form A, of 1.88 Å, at 0.16 eV in the smaller cell. A saddle that is given only for the smaller cell couldn't be followed into the larger. Of 35 candidate hops, 19 were followed to a saddle. As the potential relaxes them, without DFT, the hops that it followed to a saddle cross the crystal in the ab plane at 0.41 eV, which fails a check and may be far off. That figure doesn't count as a value. Every barrier, place, length and energy here, but the perfect crystal's, comes from structures that the learned potential relaxed and DFT didn't. Within one search, any second potential only recalculates the energies, with no atom moved, and its figures aren't given here.", "The remaining notes are on the crystal's structure and ground state.", "Learned potentials relaxed some other structures of this formula and put them higher, and DFT didn't calculate them, so one may still be lower.", "In r²SCAN+rVV10, a gap as narrow as this crystal's is often half the real one, or less."]}, "run_times": {"this_calculation": ["The learned potential PET-MAD, relaxations and nudged elastic bands for an interstitial's hops, then single points of the smaller cell in PET-OMat (81 atoms, at least 19 paths, minima and saddles relaxed again with 321 atoms): 2.7 h on 16 vCPUs (AMD EPYC)."]}}